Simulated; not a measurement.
{"formula": "Nd3B2N4", "space_group": "Immm", "property": "electric field gradients and quadrupole couplings", "method": {"name": "r²SCAN", "program": "our DFT code", "known_error": "In our tests on 74 crystals, 83 quadrupole couplings of various elements lay typically 10% from the measured ones, and within 25% four times in five, though small ones can be far off."}, "notes": ["The gradients are for atoms at rest. Vzz is the tensor's principal value of largest size. A coupling is the size of eQVzz/h, for the isotope's tabulated quadrupole moment Q (Stone, IAEA, INDC(NDS)-0833, 2021). A site's number counts its element's sites in the structure's order.", "In our tests on five metals of lanthanides with 4f in the core, each relaxed in both codes, our DFT code's and VASP's gradients at atoms other than the lanthanide and Pt differed by up to a quarter, and small ones and their asymmetries by more.", "Any hyperfine field from the 4f moments of Nd is left out.", "The remaining notes are on the crystal's structure and ground state.", "Nd is calculated as trivalent, with its 4f electrons held in the core, so their moment and levels are left out. Its PAW file is pslibrary's, regenerated with an added f projector that was set by agreement with VASP."], "caution": "Some of these results are doubtful; see the notes after them.", "values": {"sites": {"Nd1": {"Vzz_1e21_V_per_m2": null}, "Nd2": {"Vzz_1e21_V_per_m2": null}, "B": {"Vzz_1e21_V_per_m2": 2.31, "asymmetry": 0.09, "Vzz_axis": "along a", "isotope": "11B", "quadrupole_coupling_size_MHz": 2.27, "highest_NQR_line_MHz": 1.13}, "N": {"Vzz_1e21_V_per_m2": 2.76, "asymmetry": 0.48, "isotope": "14N", "quadrupole_coupling_size_MHz": 1.36, "highest_NQR_line_MHz": 1.19}}}, "structure": {"cell": {"a": 3.543, "b": 6.297, "c": 10.836}, "sites": [["Nd", "2a", 0, 0, 0], ["Nd", "4j", 0.5, 0, 0.2982], ["B", "4h", 0, 0.1428, 0.5], ["N", "8l", 0, 0.2559, 0.3813]], "relaxed_in": "r²SCAN", "starting_structure": "a calculated one from the Materials Project"}, "ground_state": {"method": "r²SCAN", "program": "our DFT code", "energy_above_hull_meV_per_atom": 0, "magnetic_order_without_4f_moments": "none"}, "notes_on_the_results": {"notes": ["In 10²¹ V/m², Vzz comes out as −9.31 (asymmetry 0.75) at Nd1 and −10.5 (asymmetry 0.49) at Nd2. That isn't given as a value, since the 4f electrons are frozen as a round shell, which leaves out their own gradient.", "By Löwdin's projections, B's p orbital along the axis of Vzz holds 0.67 electrons, and the two across it 0.81 each on average. These counts move charge from anions to cations, so they compare only between sites with like neighbours, and to about 0.03 electron. In our tests an imbalance of under 0.2 electron followed the gradient poorly.", "At N, a coarser mesh of k-points may change the gradient by up to a quarter, or by 0.04 × 10²¹ V/m² where it is small."]}, "run_times": {"this_property": ["Our DFT code, r²SCAN single point with electric field gradients, 2 runs (9 atoms): 5 s (1,600 k-points) and 14 s (3,645 k-points) on 16 vCPUs (AMD EPYC).", "Our DFT code, r²SCAN single point (9 atoms, 768 k-points): 9 s on 4 vCPUs (AMD EPYC).", "Together these used 5.7 vCPU-minutes."]}}